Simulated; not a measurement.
{"property": "adsorption energy beyond DFT", "adsorbate": "H2O", "adsorbate_name": "water", "adsorbate_formula": "H2O", "surface": "graphite(0001)", "series": ["Adsorption of the hydrides of C, N, O and F on graphite(0001), changing the element", "Adsorption of water and the alcohols, ROH, on graphite(0001), changing the group R", "Adsorption of OHx on graphite(0001), changing the number of H", "Adsorption of oxidants on graphite(0001), changing the oxidant", "Adsorption of H2O on layered materials, changing the material"], "definition": "The energy of the slab with one adsorbate, less those of the relaxed clean slab and the free adsorbate, so that a negative one means binding. It has no zero-point, thermal or spin–orbit term.", "slab": "The slab was cut from the bulk crystal, with 3 sheets. The lowest 2 are held. Its cell has 150 C, and one adsorbate on one side, which is 0.77 per nm².", "structures": "A value beyond DFT is from single points on r²SCAN+rVV10's lattice and structures, and not at its own minimum. The structure with the adsorbate is the lowest found in which it stays whole, from poses that learned potentials proposed. No atom of it is within bonding distance of the surface, and it has no ordinary hydrogen bond.", "methods": {"RPA": "Exact exchange and the RPA's correlation on PBEsol's orbitals, with PAW, cutoffs of 570 eV for the orbitals and 200 eV for the response, and the DFT code's own corrections for that cutoff and for the mesh. It takes the whole slab, without spin, in a cell 24 Å high, with a shifted 2×2 mesh, and the free adsorbate in a box. The slab has Fermi–Dirac smearing of 0.1 eV.", "the functionals": "Plane-wave PAW DFT, with a dipole correction and Gaussian smearing of 0.2 eV, extrapolated to none. r²SCAN+rVV10 relaxed the slabs at a cutoff of 570 eV with a shifted 3×3 mesh. rev-vdW-DF2 and RPBE-D3 are self-consistent single points on those structures, at 510 eV. D3 is the dftd3 library's, with zero damping for RPBE. The free adsorbate is in a box, at Γ with 0.01 eV of smearing. The DFT code's cutoffs are the middle of a smooth edge, and its single points have its search for lower electronic states. The slab's runs have no spin."}, "known_errors": {"beyond DFT": "Against 7 measured energies of small molecules on graphite, RPA erred by 0.07 eV (24%) on average, nearly all by binding too weakly, which met our marks; r²SCAN+rVV10 erred by 0.01 eV (4%) in the same cases. In tests of convergence alone, a finer mesh or a higher response cutoff moved the RPA by 0.01 eV (1%) on average.", "the functionals": "Against 9 measured energies of hydrocarbons, N₂ and CO on graphite or graphene, r²SCAN+rVV10 passed our check. It missed them by 0.01 eV on average (3% of their mean), and changes between like cases by 0.02 eV (7%). The other methods' errors in the energies were 6% in rev-vdW-DF2 and 6% in RPBE-D3. In 76 adsorptions of molecules on silicon and, less often, its oxide and nitride, mostly weak ones, the mean differences from our values corrected to CCSD(T) were 8% (0.05 eV) for r²SCAN+rVV10, 10% for rev-vdW-DF2, 12% for ωB97M-V, 15% for RPBE-D3 and 17% for HSE06-D3. In 70 random cases, two searches that were at least as thorough as this one differed by over 0.05 eV in five (by up to 1.2 eV, or about 50%), and in a sixth only one of them found a minimum with the molecule whole. So a lower structure is missed in a few per cent or more. In 25 cases, 1.3 to 2 times the area moved the energy by 0.02 eV on average (1%), and 0.19 at most. In 27 cases on nine crystalline faces, a slab half as thick again moved it by 0.01 eV on average (1%) and 0.08 at most, but on rutile TiO₂(110) the thickness moved it by up to 0.3 eV (12%)."}, "adsorption_energy_eV": {"RPA": -0.09, "r²SCAN+rVV10": -0.14, "rev-vdW-DF2": -0.12, "RPBE-D3": -0.13}, "agreement": "All the methods agree on the sign.", "structure": {"about": "In Å, from the slab's nearest atom, with z along the outward normal.", "cell_ang": [[12.274, 0.0, 0.0], [-6.137, 10.629, 0.0], [0.0, 0.0, 24.0]], "adsorbate": ["O 1.31 -0.33 3.10", "H 0.86 -0.72 3.86", "H 0.63 -0.27 2.43"], "nearest_atoms_of_the_slab": ["C 0.00 0.00 0.00", "C 1.23 0.71 0.00", "C 0.00 -1.42 0.00", "C 2.46 0.00 0.00", "C 1.23 -2.13 0.00", "C -1.23 0.71 0.00", "C 2.45 -1.42 0.00", "C 1.23 2.13 0.00", "C -1.23 -2.13 0.01", "C -1.23 2.13 0.01"]}, "run_times": ["the RPA on PBEsol's orbitals, in the DFT code, 2 runs (150 to 153 atoms): 290 to 291 s each on one H200.", "the RPA on PBEsol's orbitals, for the free adsorbate, in the DFT code (3 atoms): 14 s on one H200."]}